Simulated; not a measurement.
{"formula": "CsPu3F9", "space_group": "P-6m2", "property": "Bader charges", "method": {"name": "r²SCAN+U (U = 1 eV on Pu), with Bader's analysis of the density", "program": "our DFT code", "known_error": "In our tests on over 100 crystals, our DFT code's and VASP's mean charges of an element differed by 0.01 e in the median, and by about 0.3 e at most, in perchlorates, where our DFT code's match a calculation with all the electrons."}, "notes": ["A Bader charge is not an oxidation state: in a salt it's usually smaller, and in an alloy it also counts how the atoms share the space.", "Our own script averages the atoms' charges, and gives any maximum of the density on a bond between two like atoms of a non-metal or metalloid to those atoms.", "The values leave out spin–orbit coupling.", "The remaining notes are on the crystal's structure and ground state.", "r²SCAN+U can choose the wrong magnetic order, or give one to a crystal that really has none."], "caution": "The crystal's structure or ground state is in some doubt; see the notes after the results.", "values": {"mean_charges_e": {"Cs": 0.95, "Pu": 2.11, "F": -0.81}, "mean_basin_volumes_Å3": {"Cs": 43.2, "Pu": 22.2, "F": 18.3}}, "structure": {"cell": {"a": 8.475, "c": 4.573}, "sites": [["Cs", "1a", 0, 0, 0], ["Pu", "3k", 0.4884, 0.5116, 0.5], ["F", "3j", 0.4941, 0.5059, 0], ["F", "3k", 0.168, 0.832, 0.5], ["F", "3k", 0.7909, 0.2091, 0.5]], "relaxed_in": "r²SCAN+U (U = 1 eV on Pu)", "starting_structure": "a calculated one from the Alexandria database"}, "ground_state": {"method": "r²SCAN+U", "program": "our DFT code", "energy_above_hull_meV_per_atom": 125, "magnetic_order": "antiferromagnetic"}, "notes_on_the_results": {"notes": ["The basins leave out 3% of the cell, where the density is under 0.001 electrons per bohr³.", "The remaining notes are on the crystal's structure and ground state.", "The crystal's relaxation began in space group P6/mmm with 13 atoms in the primitive cell, and didn't keep that symmetry.", "The lowest calculated mixture of competing phases rests on the fitted energy of Pu, with which that metal's compounds can be off by 1 eV for each of its atoms. Alloys and other metal-rich compounds of Pu are left out in r²SCAN+U, and one of them might lower the mixture.", "The ground state's moments on plutonium are the spins alone, without the orbital moments that spin–orbit coupling brings. The real moments on plutonium, and their order, may be quite different, or they may vanish.", "Against the structure on which the magnetic orders were first compared, the lowest one's relaxation strains the crystal by up to 2.9% and shifts atoms by up to 0.38 Å."]}, "run_times": {"this_property": ["Our DFT code, r²SCAN+U single point with Bader charges (26 atoms, 216 k-points, spin-polarised): 3.1 min on 16 vCPUs (Intel Xeon)."]}}